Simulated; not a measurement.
{"formula": "CaMg6Al", "space_group": "Amm2", "property": "relaxed structure and formation energy", "method": {"name": "r²SCAN", "program": "dft", "known_error": "On alloys and other crystals with few anions or none in our tests, it missed measured formation enthalpies by 0.05 eV per atom and volumes by 1.5% on average. Its competing phases and elements may have used any of our builds. Put on one zero, their energies agreed within 0.13 meV per atom in nine of ten, but about one magnetic run in fifty ended in another state."}, "notes": ["A learned potential took the relaxation's first steps, and DFT finished it. No distortion of lower symmetry was looked for, except any that an order of spins or orbitals brings, so the crystal may be unstable against one.", "The hull is built from a list of measured and predicted phases of these elements, in the same method. Most of those were relaxed by a learned potential and then loosely by DFT, which in a few left the potential's cell as it was.", "The states at the Fermi level are averaged over about 0.1 eV.", "A label such as Mg1 counts that element's sites, in the structure's order.", "The formation energy is relative to fcc Ca, hcp Mg and fcc Al.", "The relaxed crystal is itself among the listed phases, one from the Materials Project."], "caution": "Some of these results are doubtful; see the notes after them.", "values": {"formation_energy_eV_per_atom": 0.013, "energy_above_hull_meV_per_atom": 106, "cohesive_energy_eV_per_atom": 1.98, "band_gap_eV": 0.0, "states_at_fermi_level_per_eV_per_atom": 0.44, "unenhanced_sommerfeld_coefficient_mJ_per_K2_per_mol_of_atoms": 1.03, "density_g_per_cm3": 1.87, "volume_Å3_per_atom": 23.57, "magnetic_order": "none", "dimensions_of_bonding": 3, "is_polar": true, "nearest_neighbours_Å": {"Mg–Mg": 3.09, "Mg–Al": 3.13, "Ca–Al": 3.18}, "neighbours": {"Ca": "2 Al at 3.18 Å and 10 Mg at 3.20 to 3.33 Å [anticuboctahedron]", "Mg1": "10 Mg (6 at 3.16, 2 at 3.19 and 2 at 3.44 Å) and 2 Ca at 3.20 Å [anticuboctahedron]", "Mg2": "10 Mg at 3.19 to 3.40 Å and 2 Al at 3.19 Å [anticuboctahedron]", "Mg3": "8 Mg at 3.14 to 3.23 Å, 2 Al at 3.16 and 3.46 Å and 2 Ca at 3.28 and 3.33 Å [anticuboctahedron]", "Mg4": "8 Mg at 3.09 to 3.44 Å, 2 Al at 3.13 Å and 2 Ca at 3.23 Å [anticuboctahedron]", "Al": "10 Mg at 3.13 to 3.46 Å and 2 Ca at 3.18 Å [anticuboctahedron]"}, "lowest_mixture_of_other_formulas": [{"formula": "Mg", "share_of_atoms": 0.625}, {"formula": "CaAl2", "space_group": "Fd-3m", "share_of_atoms": 0.188, "formation_energy_eV_per_atom": -0.363, "structure_is_from": "the Materials Project"}, {"formula": "CaMg2", "space_group": "P6_3/mmc", "share_of_atoms": 0.188, "formation_energy_eV_per_atom": -0.131, "structure_is_from": "the Materials Project"}], "energy_above_that_mixture_meV_per_atom": 106}, "structure": {"cell": {"a": 5.122, "b": 6.355, "c": 11.589}, "sites": [["Ca", "2a", 0, 0, 0], ["Mg", "2b", 0.5, 0, 0.1663], ["Mg", "2b", 0.5, 0, 0.6471], ["Mg", "4d", 0, 0.2497, 0.7474], ["Mg", "4e", 0.5, 0.2435, 0.4044], ["Al", "2a", 0, 0, 0.4826]], "relaxed_in": "r²SCAN", "before_relaxation": {"source": "a calculated one from the Alexandria database", "space_group": "Amm2", "cell": {"a": 5.16, "b": 6.35, "c": 11.678}, "sites": [["Ca", "2a", 0, 0, 0], ["Mg", "2b", 0.5, 0, 0.1657], ["Mg", "2b", 0.5, 0, 0.6437], ["Mg", "4d", 0, 0.2491, 0.7467], ["Mg", "4e", 0.5, 0.2447, 0.4034], ["Al", "2a", 0, 0, 0.4799]]}}, "notes_on_the_results": {"notes": ["In a separate calculation of its elastic constants at 0 K, a strain lowered the structure's energy, so it came out mechanically unstable. These values are for it undistorted.", "Learned potentials relaxed some other structures of this formula and put them higher, and DFT didn't calculate them, so one may still be lower.", "No moments survive from a start with parallel spins."]}, "run_times": {"relaxation_and_ground_state": ["The learned potential PET-MAD, first guess at the structure, which DFT may not use (8 atoms): 12 s on 4 vCPUs (AMD EPYC).", "r²SCAN single point, 4 runs (8 atoms): from 13 s (160 k-points, light settings) to 35 s (504 k-points) on 4 vCPUs (Intel Xeon), summing to 93 s.", "r²SCAN relaxation, 2 runs (8 atoms): 14 s (504 k-points, 5 steps) and 15 s (192 k-points, 6 steps) on 16 vCPUs (Intel Xeon).", "r²SCAN single point with band energies (8 atoms, 252 k-points, bands at 211 k-points): 15 s on 16 vCPUs (Intel Xeon).", "Together these used 19 vCPU-minutes."]}}